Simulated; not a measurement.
{"property": "migration barrier, by several methods", "host": "ZnS", "host_structure": "zinc-blende", "defect": "interstitial In", "charge": 3, "unpaired_electrons": 0, "definition": "The highest point of the lowest path that was found on which the guest can travel without end in at least one direction, counted from the defect's lowest form (a form is a relaxed local minimum), at a fixed charge and spin. As for diffusion in equilibrium, the path needn't pass through that form, though a guest that starts there has to get out of it first. The guest may take a host atom's site while that atom stays beside it (within 3.3 Å for the lowest form, unless the path has a lower one, and about 4.7 Å on the way, or 0.3 Å more in the larger cell). It leaves out the energy to form the defect, and any trapping at others. That path is r²SCAN's, for travel in all three dimensions. A rough first look in r²SCAN tried the charges +3 and +1. This one was taken as the lowest of those over part of the gap. It needn't be the stable one at a given Fermi level.", "in_every_method": "The structures are r²SCAN's, in fixed supercells on the host's r²SCAN lattice, and the other methods' values are at those. A method shares the doubts of those that it builds on. There is no zero-point, thermal or spin–orbit term, and the two functionals have no added dispersion term. The values are for supercells with no spin polarisation, and a state with opposite moments on two parts of the defect can be lower. A charged cell has a uniform background, and no correction, which would nearly cancel in a barrier.", "check_against_measurements": "Only the two functionals were set against measurements of anything like this defect. The search can miss a lower form or path, which no later method would mend, and a measured barrier can include trapping or be along a harder direction.", "methods": [{"method": "r²SCAN", "program": "dft", "how": "Plane-wave PAW DFT, on the host's r²SCAN lattice, with the supercell fixed and all atoms free. Forms were relaxed from many starts and joined by climbing-image elastic bands, in r²SCAN at 420 eV, in 64 sites with 2×2×2 k-points. The search then went on from its low forms and hops in 216 sites with one mean-value k-point. In all it took 81 relaxations and 52 bands in r²SCAN. r²SCAN's barrier is from single points on the deciding structures, at 520 eV with 2×2×2 k-points. Those runs were made earlier, and aren't among the times below.", "known_error": "It missed 10 loosely measured barriers of interstitials, most in nitrides, by 0.43 eV on average (at worst 1.15 too low).", "doubts": ["Some of these results are doubtful; see the notes after them."], "barrier_eV": 1.56, "notes_on_the_results": {"doubts": ["In r²SCAN a form with the displaced host atom further from the guest, or the host further rearranged, lies up to 0.3 eV below the lowest compact form. It isn't the zero here, so the barrier may be too low by that much, or the defect may break up before it travels."]}}, {"method": "HSE06", "program": "dft", "how": "r²SCAN's value, plus the change from r²SCAN to HSE06 in self-consistent single points, in 64 sites at 520 eV with 2×2×2 k-points.", "known_error": "With its own structures it did about as well as r²SCAN on those.", "barrier_eV": 1.61}, {"method": "RPA+ on r²SCAN's orbitals", "program": "dft", "how": "r²SCAN's value, plus the change from r²SCAN to exact exchange with random-phase correlation and a local short-range correction, evaluated once on r²SCAN's orbitals. That is for the whole cell of 64 sites at 500 eV, without the cores' correlation, at the one k-point (½, ½, 0).", "known_error": "It wasn't checked on this sort of defect, and was no nearer than r²SCAN to other guests' measured barriers. Another k-point moved its change by up to 0.24 eV in a test with a small gap, and by 0.03 or less in four others.", "barrier_eV": 1.58, "each_run_with_its_scf": ["18.5 minutes on 32 vCPUs, with 18 GiB", "13.5 minutes on 32 vCPUs, with 18 GiB"]}, {"method": "RPA+ on HSE06's orbitals", "program": "dft", "how": "HSE06's value, plus the change from HSE06 to exact exchange with random-phase correlation and a local short-range correction, evaluated once on HSE06's orbitals. That is for the whole cell of 64 sites at 500 eV, without the cores' correlation, at the one k-point (½, ½, 0).", "known_error": "It wasn't checked on this sort of defect, and was no nearer than r²SCAN to other guests' measured barriers. Other k-points moved its change by up to 0.05 eV in five hops in Si and Ge.", "barrier_eV": 1.6, "each_run_with_its_scf": ["29.9 minutes on 32 vCPUs, with 26 GiB", "37.1 minutes on 32 vCPUs, with 26 GiB"]}, {"method": "CCSD(T) embedded in RPA+", "program": "dft", "how": "The value in RPA+ on HSE06's orbitals, plus the change when coupled cluster with singles, doubles and perturbative triples replaces it for 68 electrons on and around 1 In, 1 Zn and 6 S, in the same cell and at the same k-point. It keeps about 8 to 11 virtual natural orbitals for each occupied one, with an MP2 correction for more. The rest of the crystal stays in RPA+.", "known_error": "It wasn't checked on this sort of defect, and was no nearer than r²SCAN to other guests' measured barriers. A larger region or more virtual orbitals moved it by up to 0.03 eV in five simple closed-shell hops.", "barrier_eV": 1.63, "each_run_with_its_scf_and_rpa": ["73.0 minutes on 32 vCPUs, with 40 GiB", "157.4 minutes on 32 vCPUs, with 40 GiB"]}], "warnings_in_those_runs": {"correlation_precision": "With these settings, the correlated method runs partly below double precision."}, "structures": {"about": "r²SCAN's places in the smaller cell, in Å, of the atoms near the change, at the minimum and then at the saddle, where like atoms are paired by nearness. The saddle needn't lie beside the minimum, so the arrows needn't show a single hop, and an atom's periodic image may be nearer to the guest than the place that is shown. A star marks CCSD(T)'s region.", "unit_cell_ang": [[5.389, 0.0, 0.0], [0.0, 5.389, 0.0], [0.0, 0.0, 5.389]], "supercell_ang": [[0.0, -10.778, 0.0], [-10.778, 0.0, 0.0], [0.0, 0.0, -10.778]], "atoms": ["In* 0.00 0.00 0.00 → 0.93 0.53 -0.69", "Zn* 0.00 0.00 3.04 → -1.04 0.85 1.32", "S* -1.36 -1.36 1.65 → -1.38 -1.36 1.60", "S* 1.36 -1.36 4.30 → 1.35 -1.34 4.29", "S* -1.36 1.36 4.31 → -1.37 1.32 4.23", "S* 1.46 -1.46 -1.25 → 1.60 -1.62 -1.37", "S* 1.36 1.36 1.65 → 1.33 1.41 1.60", "S* -1.46 1.46 -1.25 → -1.36 1.41 -1.08", "Zn -2.90 0.06 2.97 → -2.82 -0.14 3.04", "Zn 0.00 0.00 5.83 → 0.00 -0.01 5.62", "Zn -0.06 2.89 2.97 → -0.10 2.89 3.09", "Zn -2.76 2.76 0.24 → -2.85 2.88 0.33", "Zn 0.05 -2.90 2.97 → 0.03 -2.68 2.96", "Zn 2.90 -0.06 2.97 → 2.74 -0.07 2.98", "Zn 2.77 0.03 -2.52 → 2.93 -0.08 -2.71", "S -4.07 1.37 1.55 → -4.02 1.32 1.59", "Zn 0.03 2.77 -2.52 → 0.02 2.88 -2.57", "Zn 2.81 2.81 0.13 → 2.80 2.89 0.20", "S 4.04 1.34 -1.11 → 3.97 1.32 -1.11", "S 1.38 1.38 -3.79 → 1.34 1.32 -3.74", "S -1.38 4.07 1.55 → -1.36 4.09 1.59"]}, "run_times": ["r²SCAN single point, in the DFT code, 2 runs (65 atoms): 18 to 19 s each on 16 vCPUs (AMD EPYC).", "HSE06 single point, in the DFT code, 2 runs (65 atoms): 108 to 123 s each on 16 vCPUs (AMD EPYC).", "RPA+ single point on r²SCAN's orbitals, in the DFT code, 2 runs (65 atoms): 812 to 1,112 s each on 32 vCPUs (AMD EPYC, Intel Xeon).", "RPA+ single point on HSE06's orbitals, in the DFT code, 2 runs (65 atoms): 1,793 to 2,227 s each on 32 vCPUs (Intel Xeon).", "CCSD(T) within RPA+ single point on HSE06's orbitals, in the DFT code, 2 runs (65 atoms): 4,381 to 9,448 s each on 32 vCPUs (Intel Xeon)."]}